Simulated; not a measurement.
{"formula": "C15H10ClFO", "space_group": "P-1", "property": "spin–orbit splittings at the band edges", "method": {"name": "r²SCAN with spin–orbit coupling", "program": "dft", "known_error": "In our tests on 11 semiconductors with no atom heavier than tellurium, r²SCAN's split-off energies were typically 5% under the measured ones (in Carrier and Wei, arXiv:cond-mat/0403409), while its gaps are usually too narrow, and its spin splittings have had only one test against measurement (Sakano et al., arXiv:1205.3005)."}, "notes": ["The bands, and so the gap, were made self-consistent with spin–orbit coupling, with no atom moved.", "The crystal has an inversion, which with time reversal keeps every level twofold, so no band's spins are split.", "Coordinates of k are in the reciprocal axes of the conventional cell.", "The remaining notes are on the crystal's structure and ground state.", "In a crystal of molecules, the gap in r²SCAN+rVV10 was typically 35 to 45% narrower than by G₀W₀ in our tests."], "structure": {"cell": {"a": 5.838, "b": 7.377, "c": 13.299, "alpha": 82.2, "beta": 85.01, "gamma": 82.29}, "sites": [["C", "2i", 0.0092, 0.0245, 0.1652], ["C", "2i", 0.0697, 0.0961, 0.6603], ["C", "2i", 0.132, 0.0647, 0.7606], ["C", "2i", 0.1327, 0.958, 0.3667], ["C", "2i", 0.1966, 0.5771, 0.7291], ["C", "2i", 0.2152, 0.0816, 0.1899], ["C", "2i", 0.2385, 0.4888, 0.8259], ["C", "2i", 0.2734, 0.046, 0.2915], ["C", "2i", 0.3324, 0.2388, 0.0177], ["C", "2i", 0.3572, 0.582, 0.2281], ["C", "2i", 0.3792, 0.5801, 0.6556], ["C", "2i", 0.371, 0.1726, 0.1151], ["C", "2i", 0.3971, 0.4981, 0.3256], ["C", "2i", 0.4624, 0.4085, 0.8481], ["C", "2i", 0.4809, 0.6853, 0.0495], ["H", "2i", 0.0419, 0.9491, 0.9123], ["H", "2i", 0.0261, 0.6428, 0.71], ["H", "2i", 0.0966, 0.4859, 0.8842], ["H", "2i", 0.1805, 0.9302, 0.4445], ["H", "2i", 0.1666, 0.2362, 0.9873], ["H", "2i", 0.1853, 0.6451, 0.2095], ["H", "2i", 0.2884, 0.1123, 0.7797], ["H", "2i", 0.2608, 0.4949, 0.3864], ["H", "2i", 0.4316, 0.0893, 0.3119], ["H", "2i", 0.4618, 0.8108, 0.8595], ["O", "2i", 0.2802, 0.7016, 0.0241], ["Cl", "2i", 0.2487, 0.2065, 0.5677], ["F", "2i", 0.3363, 0.6618, 0.5609]], "relaxed_in": "r²SCAN+rVV10", "starting_structure": "a measured one from the Crystallography Open Database"}, "values": {"r²SCAN_gap_without_the_coupling_eV": 2.28, "r²SCAN_gap_with_the_coupling_eV": 2.28, "valence_top_at": "zone-boundary point k = (0.5, 0.5, 0)", "conduction_bottom_at": "zone-boundary point k = (0.5, 0.5, 0.5)", "valence_spin_splitting_meV": 0, "valence_spin_splitting_coefficient_α_eV_Å": 0, "conduction_spin_splitting_meV": 0, "conduction_spin_splitting_coefficient_α_eV_Å": 0}, "ground_state": {"method": "r²SCAN+rVV10", "program": "dft", "energy_above_hull_meV_per_atom": 231, "magnetic_order": "none"}, "notes_on_the_results": {"notes": ["Without the coupling, neither edge is a threefold level that lies clear of the other bands, so no split-off energy is given."]}, "run_times": {"this_property": ["r²SCAN single point, 2 runs (56 atoms): 11 s (18 k-points) and 25 s (80 k-points) on 16 vCPUs (Intel Xeon).", "r²SCAN single point with band energies, 3 runs (56 atoms, 18 k-points): from 20 s (bands at 15 k-points) to 29 s (bands at 82 k-points) on 16 vCPUs (Intel Xeon), summing to 71 s.", "r²SCAN+SOC single point with band energies (56 atoms, 18 k-points, with a search for the band edges over many further k-points): 31 s on 16 vCPUs (Intel Xeon).", "Together these used 37 vCPU-minutes."]}}